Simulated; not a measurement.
{"formula": "USi3", "space_group": "Pm-3m", "property": "relaxed structure and ground state", "method": {"name": "PBE", "program": "dft", "in_general": "The crystal is relaxed with density functional theory in a plane-wave PAW code, using PBE, a GGA functional, with spin. DFT starts from a learned potential's guess (PET-MAD or PET-OMat) where that lies near the starting structure, and from the starting structure too where the guess goes far. A few collinear magnetic orders are tried wherever a moment survives, and the relaxation keeps the starting symmetry unless such an order lowers it. All this is at 0 K, for perfectly ordered crystals, without zero-point energy, spin–orbit coupling, a Hubbard U or long-range dispersion forces.", "caveats": ["Spin–orbit coupling, which is left out, splits the 5f bands of uranium, and DFT can miss strong correlation in them, so the real states at the Fermi level may be quite different."]}, "notes": ["Uranium has no stable isotope, so this crystal is radioactive."], "structure": {"cell": {"a": 4.025}, "sites": [["U", "1a", 0, 0, 0], ["Si", "3c", 0, 0.5, 0.5]], "relaxed_in": "PBE", "starting_structure": "a measured one from the Crystallography Open Database", "before_relaxation": {"space_group": "Pm-3m", "cell": {"a": 4.036}, "sites": [["U", "1a", 0, 0, 0], ["Si", "3c", 0, 0.5, 0.5]]}}, "values": {"volume_Å3_per_atom": 16.3, "density_g_per_cm3": 8.21, "formation_energy_eV_per_atom": -0.378, "band_gap_eV": 0.0, "magnetic_order": "none"}, "measured": ["Measured at an unlisted temperature: a = 4.036 Å (Fiz.-Khim. Splavov Tugoplavkikh Soedin. Toriem Uranom, page 123, 1972; COD 1539619). The relaxed volume is 0.8% smaller."], "notes_on_the_results": {"notes": ["Relaxed USi₃: space group Pm-3m, 4 atoms in the primitive cell, 16.30 Å³ per atom, 8.21 g/cm³", "Neighbours: U has 12 Si at 2.85 Å [cuboctahedron]. Si has 4 U at 2.85 Å and 8 Si at 2.85 Å [cuboctahedron].", "Formation energy: −0.378 eV per atom, from α-U (space group Cmcm) and Si (space group Fd-3m).", "Magnetism: no moments. No lower state came from starting with parallel or opposed spins.", "Band gap (PBE): none, so it is a metal. The density of states at the Fermi level, averaged over about 0.1 eV, is 0.81 per eV per atom. Spin–orbit coupling, which is left out, splits the 5f bands of uranium, and DFT can miss strong correlation in them, so the real states at the Fermi level may be quite different."]}, "run_times": {"this_calculation": ["PBE single point, 8 runs: from 1 s (4 atoms, 500 k-points, light settings) to 10 s (8 atoms, 250 k-points, spin-polarised, light settings) on 4 vCPUs (Intel Xeon), summing to 37 s.", "PBE relaxation, 2 runs (4 atoms): 9 s (686 k-points, 5 steps) and 15 s (3,456 k-points, 4 steps) on 4 vCPUs (Intel Xeon).", "PBE single point with band energies (4 atoms, 686 k-points, bands at 140 k-points): 4 s on 4 vCPUs (Intel Xeon).", "Together these used 4.3 vCPU-minutes."]}}